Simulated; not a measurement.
{"formula": "RbLaO2", "space_group": "R-3m", "property": "Seebeck coefficient against doping and temperature", "of": {"carriers": "holes"}, "method": {"name": "Boltzmann equation at a constant relaxation time, on HSE06's bands with spin–orbit coupling, as our own script fitted them to its levels and r²SCAN's", "program": "The DFT code and BoltzTraP2 26.3.1", "known_error": "In our only tests with gaps over 1 eV in r²SCAN, on three oxides and TiCoSb, whose gaps reach 2.2 eV, it fell short of all 14 measured coefficients, typically by a third."}, "notes": ["BoltzTraP2 interpolated the bands from 167 k-points that symmetry leaves distinct, and misses further points near the edges by about 1 meV.", "Each mass is that of one parabolic band with as many holes and the same conductivity or Seebeck coefficient.", "The values without an axis are for grains of all orientations side by side.", "While one sign of carrier conducts, the coefficient depends on how the relaxation time changes with energy, and not on its length. The second set of values has scattering in proportion to the density of states, which in doped crystals missed measurements by more, nearly always falling short, and sometimes had the wrong sign.", "Doping only moves the Fermi level in the static crystal's bands, which is crude at 10²¹ per cm³. Phonon drag and polarons are left out, and whether the crystal can be so doped or so heated isn't calculated.", "The remaining notes are on the crystal's structure and ground state.", "The gap in r²SCAN is typically 20 to 30% too narrow, by our tests."], "caution": "Some of these results are doubtful; see the notes after them.", "structure": {"cell": {"a": 3.738, "c": 19.607}, "sites": [["Rb", "3a", 0, 0, 0], ["La", "3b", 0, 0, 0.5], ["O", "6c", 0, 0, 0.2275]], "relaxed_in": "r²SCAN", "starting_structure": "a measured one from the Crystallography Open Database"}, "values": {"net_doping_per_cm3": [1e+18, 1e+19, 1e+20, 1e+21], "seebeck_coefficient_microvolt_per_K": {"300 K": [677, 480, 291, 146], "600 K": [808, 609, 412, 226], "900 K": [865, 667, 469, 274]}, "seebeck_coefficient_with_scattering_by_density_of_states_microvolt_per_K": {"300 K": [576, 379, 188, 37], "600 K": [703, 505, 308, 126], "900 K": [778, 580, 382, 192]}, "seebeck_coefficient_by_axis_microvolt_per_K": {"a": {"300 K": [676, 478, 289, 144], "600 K": [808, 610, 413, 227], "900 K": [867, 669, 471, 277]}, "c": {"300 K": [685, 488, 298, 150], "600 K": [806, 608, 411, 222], "900 K": [857, 659, 461, 266]}}, "conductivity_over_relaxation_time_1e18_per_ohm_m_s": {"300 K": [0.016, 0.16, 1.5, 12], "600 K": [0.0095, 0.095, 0.94, 8.5], "900 K": [0.0068, 0.067, 0.67, 6.3]}, "conductivity_over_relaxation_time_by_axis_1e18_per_ohm_m_s": {"a": {"300 K": [0.019, 0.19, 1.8, 14], "600 K": [0.011, 0.11, 1.1, 10], "900 K": [0.008, 0.08, 0.79, 7.5]}, "c": {"300 K": [0.01, 0.1, 0.97, 8.1], "600 K": [0.0062, 0.061, 0.61, 5.5], "900 K": [0.0043, 0.043, 0.42, 4.0]}}, "fermi_level_below_the_valence_band_top_eV": {"300 K": [-0.13, -0.07, -0.01, 0.07], "600 K": [-0.35, -0.24, -0.12, 0.01], "900 K": [-0.6, -0.42, -0.24, -0.06]}, "conductivity_mass_in_electron_masses": {"300 K": [1.8, 1.8, 1.8, 2.3], "600 K": [3.0, 3.0, 3.0, 3.3], "900 K": [4.2, 4.2, 4.2, 4.4]}, "seebeck_mass_in_electron_masses": {"300 K": [4.2, 4.2, 4.4, 5.8], "600 K": [5.7, 5.7, 5.7, 6.0], "900 K": [5.9, 5.9, 5.9, 6.0]}, "highest_power_factor_over_relaxation_time_1e10_W_per_m_K2_s": {"300 K": 26, "600 K": 43, "900 K": 48}, "doping_at_that_power_factor_per_cm3": {"300 K": 1e+21, "600 K": 1e+21, "900 K": 1e+21}, "seebeck_coefficient_at_that_power_factor_microvolt_per_K": {"300 K": 146, "600 K": 226, "900 K": 274}, "gap_of_these_bands_eV": 4.76}, "ground_state": {"method": "r²SCAN", "program": "dft", "energy_above_hull_meV_per_atom": 0, "magnetic_order": "none"}, "notes_on_the_results": {"notes": ["The bands are r²SCAN's, corrected by a fit to HSE06's own levels at 58 k-points. Near the edges the fit misses a point that is left out of it by about 2 meV, on average.", "The bands have a gap of 4.76 eV, against a gap of 3.79 eV in r²SCAN with spin–orbit coupling. HSE06 places f bands only roughly, so these results would be unreliable if the narrow f bands of La lay near a band edge, which this calculation doesn't tell.", "Within 0.3 eV of their top, the valence bands have maxima at the zone-boundary point k = (0, 0.5, 1) (3 valleys), at a point near k = (0.28, 0.28, 0) (6 valleys, 0.09 eV lower), at the zone-boundary point k = (0, 0.5, 1) (3 valleys, 0.14 eV lower) and at Γ (one valley, 0.28 eV lower). Here k is in the reciprocal axes of the conventional cell. Valleys with a barrier of under 15 meV between them count as one.", "The highest power factor is sought among the dopings of 10¹⁷ to 10²¹ per cm³ that give the coefficient the carriers' own sign, and leave the Fermi level within 0.5 eV of the gap. At 300, 600 and 900 K it is still rising at one of those limits."]}, "run_times": {"this_property": ["r²SCAN+SOC single point with band energies, 4 runs (4 atoms, 108 k-points): from 6 s (bands at 10 k-points) to 17 s (bands at 102 k-points) on 4 vCPUs (AMD EPYC), summing to 43 s.", "Gaussian-process model of a hybrid's correction to the bands, 3 runs: 1 to 2 s each on 4 vCPUs (AMD EPYC), summing to 4 s.", "HSE06+SOC single point with band energies, 2 runs (4 atoms, 64 k-points, light settings): 26 s (bands at 28 k-points) and 32 s (bands at 20 k-points) on 16 vCPUs (AMD EPYC).", "BoltzTraP2, band interpolation and Boltzmann transport (4 atoms, 5 bands, 167 irreducible k-points): 8 s on 4 vCPUs (AMD EPYC).", "BoltzTraP2, band interpolation and search for valleys (4 atoms, 5 bands, 167 irreducible k-points): 5 s on 4 vCPUs (AMD EPYC).", "Together these used 19 vCPU-minutes."]}}